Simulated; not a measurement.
{"formula": "KLiBeF4", "space_group": "P6_3", "property": "surface energy and band edges", "of": {"face": "(0 0 0 1)", "terminations": ["Li, with 3 F at 0.45 Å beneath it as cut", "K, with F at 0.14 Å beneath it as cut"]}, "method": {"name": "r²SCAN on a slab", "program": "dft"}, "notes": ["The cut breaks 13.8 K–F (2.78 Å) and 4.6 Li–F (1.82 Å) bonds per nm², for the two new faces together.", "The slab's two sides differ, so its energy and stress are their means, and any pair of numbers is in the order of the terminations.", "The slab is bare and stoichiometric. A learned potential (PET-OMat) chose its cut.", "The remaining notes are on the crystal's structure and ground state.", "The gap of a halide in r²SCAN is typically 25 to 35% too narrow, by our tests."], "caution": "Some of these results are doubtful; see the notes after them.", "values": {"mean_surface_energy_J_per_m2": null, "ionisation_energy_eV": null, "electron_affinity_eV": null}, "structure": {"cell": {"a": 5.016, "c": 8.602}, "sites": [["K", "2a", 0, 0, 0], ["Li", "2b", "1/3", "2/3", 0.1949], ["Be", "2b", "1/3", "2/3", 0.8028], ["F", "2b", "1/3", "2/3", 0.9832], ["F", "6c", 0.0395, 0.6654, 0.7472]], "relaxed_in": "r²SCAN", "starting_structure": "a calculated one from the Materials Project", "slab": {"atoms": 42, "thickness_A": 25.8, "surface_cell": {"a": 5.02, "b": 5.02, "gamma": 120.0}}}, "ground_state": {"method": "r²SCAN", "program": "dft", "energy_above_hull_meV_per_atom": 0, "magnetic_order": "none"}, "notes_on_the_results": {"notes": ["Those differ slightly, which adds to the error of any difference between the runs, and can by itself fail a check.", "As cut, the slab has an electric field inside, from a polar cut or from charge that passes between its sides, and it wasn't relaxed. Another termination of this face needn't have one. Such a field tilts a slab's levels, and makes its energy depend on its thickness. So its figures are unreliable, and none is given as a value."], "on_the_method": {"known_error": "None applies, since it gives no value."}}, "run_times": {"this_property": ["The learned potential PET-OMat, first guess at the structure, which DFT may not use (14 atoms): 8 s on 4 vCPUs (AMD EPYC).", "The learned potential PET-OMat, screening and relaxations of candidate slabs, 5 runs (at most 128 atoms): from 2.1 min (1 face) to 9.2 min (14 faces) on 16 vCPUs, summing to 18 min.", "r²SCAN single point (42 atoms, 16 k-points, cell with vacuum): 61 s on 4 vCPUs (Intel Xeon).", "r²SCAN single point (42 atoms, 121 k-points, cell with vacuum): 56 s on 16 vCPUs (Intel Xeon).", "r²SCAN single point, 7 runs: from 7 s (14 atoms, 48 k-points) to 1.9 min (84 atoms, 6 k-points, cell with vacuum) on 4 vCPUs, summing to 3.1 min.", "r²SCAN single point, 15 runs: from 10 s (14 atoms, 968 k-points) to 5.3 min (84 atoms, 55 k-points, cell with vacuum) on 16 vCPUs, summing to 15 min.", "r²SCAN relaxation in a fixed cell, 6 runs (cell with vacuum): from 17 s (42 atoms, 8 k-points, 6 steps) to 79 s (140 atoms, 4 k-points, 9 steps) on 16 vCPUs, summing to 4.3 min.", "r²SCAN single point with band energies, 3 runs (cell with vacuum): from 44 s (98 atoms, 9 k-points, bands at 16 k-points) to 1.9 min (140 atoms, 6 k-points, bands at 14 k-points) on 16 vCPUs, summing to 3.8 min.", "r²SCAN single point with band energies (14 atoms, 48 k-points, bands at 1 k-point): 7 s on 4 vCPUs (Intel Xeon).", "HSE06 single point with band energies (14 atoms, 48 k-points, bands at 2 k-points): 9 s on 16 vCPUs (AMD EPYC).", "HSE06 single point (42 atoms, 6 k-points, cell with vacuum): 35 s on 16 vCPUs (Intel Xeon).", "Together these used 12 vCPU-hours.", "These runs were for 8 cuts of its faces together."]}}